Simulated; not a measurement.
{"formula": "Li2NbO3", "space_group": "P-1", "property": "relaxed structure and formation energy", "method": {"name": "r²SCAN", "program": "dft", "known_error": "On oxides and halides in our tests, it missed measured formation enthalpies by 0.07 eV per atom and volumes by 1% on average. Its competing phases and elements may have used any of our builds. Put on one zero, their energies agreed within 0.13 meV per atom in nine of ten, but about one magnetic run in fifty ended in another state."}, "notes": ["A learned potential took the relaxation's first steps, and DFT finished it. No distortion of lower symmetry was looked for, except any that an order of spins or orbitals brings, so the crystal may be unstable against one.", "The hull is built from a list of measured and predicted phases of these elements, in the same method. Most of those were relaxed by a learned potential and then loosely by DFT, which in a few left the potential's cell as it was.", "In our tests the cohesive energies of 22 transition metals missed by 0.4 eV per atom on average, and a compound carries its elements' errors in proportion.", "A label such as Li1 counts that element's sites, in the structure's order.", "The formation energy is relative to bcc Li, bcc Nb and O₂ molecules."], "caution": "Some of these results are doubtful; see the notes after them.", "structure": {"cell": {"a": 5.02, "b": 5.18, "c": 5.256, "alpha": 103.09, "beta": 115.57, "gamma": 102.06}, "sites": [["Li", "2i", 0.1218, 0.2276, 0.4559], ["Li", "2i", 0.2383, 0.7186, 0.2706], ["Nb", "2i", 0.4336, 0.2274, 0.091], ["O", "1a", 0, 0, 0], ["O", "1h", 0.5, 0.5, 0.5], ["O", "2i", 0.2087, 0.4953, 0.8638], ["O", "2i", 0.3222, 0.9811, 0.66]], "relaxed_in": "r²SCAN", "before_relaxation": {"source": "a calculated one from the Materials Project", "space_group": "C2/c", "cell": {"a": 5.387, "b": 8.858, "c": 5.205, "beta": 111.98}, "sites": [["Li", "4e", 0, 0.2371, 0.25], ["Li", "4e", 0, 0.9199, 0.25], ["Nb", "4e", 0, 0.5843, 0.25], ["O", "4c", 0.25, 0.25, 0], ["O", "8f", 0.2403, 0.4194, 0.5038]]}}, "values": {"formation_energy_eV_per_atom": -2.545, "energy_above_hull_meV_per_atom": 76, "cohesive_energy_eV_per_atom": 5.56, "band_gap_eV": 0.0, "states_at_fermi_level_per_eV_per_atom": 0.03, "unenhanced_sommerfeld_coefficient_mJ_per_K2_per_mol_of_atoms": 0.06, "density_g_per_cm3": 4.57, "volume_Å3_per_atom": 9.38, "magnetic_order": "none", "dimensions_of_bonding": 3, "is_polar": false, "nearest_neighbours_Å": {"Nb–O": 1.93, "Li–O": 1.99}, "neighbours": {"Li1": "6 O (5 at 2.00 to 2.16 and 1 at 2.70 Å) and 1 Li at 2.66 Å [LiO₆ octahedron, uneven bonds, angles 77 to 100°]", "Li2": "6 O at 1.99 to 2.40 Å [LiO₆ octahedron, uneven bonds, angles 82 to 105°]", "Nb": "6 O at 1.93 to 2.21 Å and 1 Nb at 2.66 Å [NbO₆ octahedron, uneven bonds, angles 78 to 100°]", "O1": "2 Nb at 2.03 Å and 4 Li (2 at 2.16 and 2 at 2.40 Å)", "O2 and O4": "4 Li at 1.99 to 2.24 Å and 2 Nb at 2.05 to 2.13 Å", "O3": "2 Nb at 1.93 and 2.21 Å and 4 Li (3 at 2.00 to 2.11 and 1 at 2.70 Å)"}, "shortest_distances_of_other_pairs_Å": {"Li–Nb": 2.89}, "lowest_mixture_of_other_formulas": [{"formula": "Li3NbO4", "space_group": "I-43m", "share_of_atoms": 0.667, "formation_energy_eV_per_atom": -2.628, "structure_is_from": "the Materials Project"}, {"formula": "LiNbO2", "space_group": "P6_3/mmc", "share_of_atoms": 0.333, "formation_energy_eV_per_atom": -2.607, "structure_is_from": "the Materials Project"}], "energy_above_that_mixture_meV_per_atom": 76}, "notes_on_the_results": {"notes": ["The states at the Fermi level are averaged over about 0.1 eV. Its bands overlap so little that this average may be what gives it most of them, so they and the Sommerfeld coefficient are only rough.", "The crystal's relaxation began in space group C2/c with 12 atoms in the primitive cell, and didn't keep that symmetry.", "Through its 6 O, each Li shares edges with 7 Li and 5 Nb, and corners with 4 Li (Li–O–Li 166 to 180°) and 2 Nb. Through its 6 O, Nb shares edges with 10 Li and 2 Nb, and corners with 4 Li and 2 Nb (Nb–O–Nb 180°).", "Another structure of this formula, one from the Materials Project in space group C2/c, lies 34 meV per atom above the crystal.", "No lower state came from starting with parallel or opposed spins.", "Any gap is under 0.05 eV, as the valence and conduction bands touch or nearly do. They are at most 0.01 eV apart.", "Its bands, in r²SCAN, touch or overlap only slightly, and that functional can close a real gap."]}, "run_times": {"relaxation_and_ground_state": ["The learned potential PET-MAD, first guess at the structure, which DFT may not use (12 atoms): 20 s on 4 vCPUs (AMD EPYC).", "r²SCAN single point, 18 runs: from 7 s (12 atoms, 180 k-points, light settings) to 2.1 min (12 atoms, 900 k-points) on 4 vCPUs, summing to 10 min.", "r²SCAN single point, 10 runs (spin-polarised): from 8 s (24 atoms, 90 k-points, light settings) to 25 s (24 atoms, 384 k-points) on 16 vCPUs (AMD EPYC), summing to 2.2 min.", "r²SCAN relaxation, 10 runs: from 14 s (12 atoms, 392 k-points, 7 steps) to 90 s (24 atoms, 192 k-points, spin-polarised, 14 steps) on 16 vCPUs, summing to 8.5 min.", "r²SCAN relaxation, 2 runs (12 atoms, 2 steps): 23 s (392 k-points) and 28 s (180 k-points) on 4 vCPUs (Intel Xeon).", "r²SCAN single point (12 atoms, 180 k-points, spin-polarised, light settings): 54 s on 4 vCPUs (AMD EPYC).", "r²SCAN single point with band energies, 3 runs (12 atoms, 448 k-points): from 34 s (bands at 15 k-points) to 1.9 min (bands at 1,064 k-points) on 4 vCPUs (Intel Xeon), summing to 3.1 min.", "Together these used 3.9 vCPU-hours."]}}